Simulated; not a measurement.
{"formula": "TiTaCuAu", "space_group": "P4mm", "property": "electric field gradients and quadrupole couplings", "method": {"name": "r²SCAN", "program": "dft", "known_error": "These runs use's own PAW data, which differ from the ground state's."}, "notes": ["The gradients are for atoms at rest. Vzz is the tensor's principal value of largest size. A coupling is the size of eQVzz/h, for the isotope's tabulated quadrupole moment Q (Stone, IAEA, INDC(NDS)-0833, 2021).", "Spin–orbit coupling is left out, which can move the gradients at and beside Ta and Au. In our tests it moved some heavy elements' by next to nothing, and Bi's in Bi₂Se₃ by over half."], "caution": "Some of these results are doubtful; see the notes after them.", "structure": {"cell": {"a": 3.229, "c": 6.046}, "sites": [["Ti", "1a", 0, 0, 0], ["Ta", "1b", 0.5, 0.5, 0.2832], ["Cu", "1a", 0, 0, 0.5135], ["Au", "1b", 0.5, 0.5, 0.7526]], "relaxed_in": "r²SCAN", "starting_structure": "a calculated one from the Alexandria database"}, "values": {"sites": {"Ti": {"Vzz_1e21_V_per_m2": 1.5, "asymmetry": 0.0, "isotope": "49Ti", "quadrupole_coupling_size_MHz": 8.98, "highest_NQR_line_MHz": 1.92}, "Ta": {"Vzz_1e21_V_per_m2": 8.67, "asymmetry": 0.0, "isotope": "181Ta", "quadrupole_coupling_size_MHz": 664, "highest_NQR_line_MHz": 142}, "Cu": {"Vzz_1e21_V_per_m2": -0.08, "asymmetry": 0.0, "isotope": "63Cu", "quadrupole_coupling_size_MHz": 0.409, "highest_NQR_line_MHz": 0.205}, "Au": {"Vzz_1e21_V_per_m2": -15.9, "asymmetry": 0.0, "Vzz_axis": "along c (towards a neighbouring Ta)", "isotope": "197Au", "quadrupole_coupling_size_MHz": 210, "highest_NQR_line_MHz": 105}}}, "ground_state": {"method": "r²SCAN", "program": "dft", "energy_above_hull_meV_per_atom": 48, "magnetic_order": "none"}, "notes_on_the_results": {"notes": ["By Löwdin's projections in the DFT code, Au's d orbitals hold 9.56 electrons, and dxy + dx²−y² − (dxz + dyz)/2 − dz² is +0.08, with z along the axis of Vzz. These counts move charge from anions to cations, so they compare only between sites with like neighbours, and to about 0.03 electron. A positive imbalance makes Vzz more positive, but uneven p orbitals, which aren't counted, often outweigh it.", "The gradient at Au is less sure than the known error says. Those of linear gold(I) were 11 to 38% too small, and those of square-planar gold(III) up to 1.9 mm/s off, most of all where the measured one is near zero.", "At Ti, Ta and Cu, a coarser mesh of k-points may change the gradient by up to a quarter, or by 0.04 × 10²¹ V/m² where it is small."]}, "run_times": {"this_property": ["r²SCAN single point with electric field gradients (4 atoms, 16,250 k-points): 4.9 min on 4 vCPUs (Intel Xeon).", "r²SCAN single point with electric field gradients on a coarser k-mesh as a check (4 atoms, 6,084 k-points): 2.0 min on 4 vCPUs (Intel Xeon).", "r²SCAN single point (4 atoms, 3,388 k-points): 41 s on 4 vCPUs (AMD EPYC).", "Together these used 30 vCPU-minutes."]}}